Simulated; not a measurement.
{"formula": "Y5Ru4Si14", "space_group": "P2_1/c", "property": "Mössbauer parameters", "of": {"nucleus": "99Ru"}, "method": {"name": "r²SCAN", "program": "dft", "known_error": "In our tests its isomer shifts missed 11 measured ones by 0.06 mm/s on average, of a range of 1.9."}, "notes": ["The parameters are for atoms at rest. Velocities are for the γ ray of 89.4 keV. The coupling is eQVzz, for the excited level's tabulated quadrupole moment Q of +231 mb (Stone, IAEA, INDC(NDS)-0833, 2021). A site's number counts its element's sites in the structure's order.", "The isomer shift is against Ru metal, from the density at the nucleus by a straight line that is fitted to the measured shifts of 11 sites. Four of those are complex ions, which we calculated in salts of our own choice. We haven't compared this nucleus's calculated couplings with measured ones."], "structure": {"cell": {"a": 12.815, "b": 8.011, "c": 7.899, "beta": 98.51}, "sites": [["Y", "2a", 0, 0, 0], ["Y", "4e", 0.3617, 0.2448, 0.3426], ["Y", "4e", 0.3627, 0.7484, 0.3364], ["Ru", "4e", -0.0005, 0.1259, 0.6292], ["Ru", "4e", 0.2525, 0.5, 0.5603], ["Si", "4e", -0.0003, 0.1665, 0.3354], ["Si", "4e", 0.1763, 0.2219, 0.5492], ["Si", "4e", 0.1767, 0.7216, 0.0367], ["Si", "4e", 0.1767, 0.0065, 0.7628], ["Si", "4e", 0.1767, 0.5061, 0.8217], ["Si", "4e", 0.4395, 0.5006, 0.6057], ["Si", "4e", 0.4494, 0.0004, 0.6152]], "relaxed_in": "r²SCAN", "starting_structure": "a guess, made by putting other elements into another crystal's structure, and relaxing or resizing it with learned potentials"}, "values": {"sites": {"Ru1": {"isomer_shift_mm_per_s": -0.2, "quadrupole_coupling_mm_per_s": -0.55, "Vzz_1e21_V_per_m2": -7.05, "asymmetry": 0.51, "Vzz_axis": "towards a neighbouring Si"}, "Ru2": {"isomer_shift_mm_per_s": -0.22, "quadrupole_coupling_mm_per_s": -0.29, "Vzz_1e21_V_per_m2": -3.77, "asymmetry": 0.58, "Vzz_axis": "towards a neighbouring Si"}}, "mean_isomer_shift_mm_per_s": -0.21}, "ground_state": {"method": "r²SCAN", "program": "dft", "energy_above_hull_meV_per_atom": 0, "magnetic_order": "none"}, "notes_on_the_results": {"notes": ["By Löwdin's projections, Ru1's d orbitals hold 7.55 electrons, and dxy + dx²−y² − (dxz + dyz)/2 − dz² is −0.11, with z along the axis of Vzz; Ru2's d orbitals hold 7.56 electrons, and dxy + dx²−y² − (dxz + dyz)/2 − dz² is −0.09, with z along the axis of Vzz. These counts move charge from anions to cations, so they compare only between sites with like neighbours, and to about 0.03 electron. A positive imbalance makes Vzz more positive, but uneven p orbitals, which aren't counted, often outweigh it."]}, "run_times": {"this_property": ["r²SCAN single point with electric field gradients, 2 runs (46 atoms): 57 s (72 k-points) and 95 s (120 k-points) on 16 vCPUs (Intel Xeon).", "r²SCAN single point (46 atoms, 108 k-points): 66 s on 16 vCPUs (AMD EPYC).", "Together these used 58 vCPU-minutes."]}}